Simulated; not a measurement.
{"material": "amorphous Si₆₇H₂₂C₁₁ at 1.996 g/cm³", "family": "covalent amorphous films", "design": {"base": "Si", "second": "C", "second_percent": 11, "third": "H", "third_percent": 22, "fourth": null, "fourth_percent": 0, "packing": 88}, "nominal_atomic_percent": {"C": 11.0, "H": 22.0, "Si": 67.0}, "method": "One cell of this glass, which learned potentials quenched from the melt and DFT then relaxed. One cell's values scatter about the glass's. Springs hindered gas molecules from forming while it was hot, and where there is Si they also hinder any O from bonding to C or H. The density is an input. So fast a quench leaves far more dangling bonds than a real film has, and the composition may really crystallise or unmix. VASP then calculated the cells in r²SCAN+rVV10 at one k-point, without spin. A cell counts as relaxed if no force is over 0.15 eV/Å. A learned potential proposes how the ions follow a strain or a field, and directions in which it slides are pinned. That can leave one cell's modulus a fifth too high. The moduli are Voigt's averages, an upper bound. Neighbours are counted within 0.4 Å of the sum of their covalent radii but not across four-membered rings, and their means are over the atoms other than hydrogen. The mean bond length averages each kind of bond's median, and leaves out bonds to hydrogen. The formation energy is from the elements' crystals and molecules, whose runs had their own cutoff and k-meshes, with no correction. The electrons' responses are plain r²SCAN's. The spectrum is of independent electrons on a finer mesh, with the empty bands raised by HSE06's shift. The index is at 633 nm, from ε∞ in a finite field, with that spectrum's dispersion. A defect's absorption can pull a cell's index below √ε∞.", "check_against_measurements": {"summary": "Against measurements on deposited films, at their measured densities, this method's mean error, and its root-mean-square error in a change, were: Young's modulus 15% high and 31% (9 cases, and 4 with no value); index 31% high and 76% (10 cases, and 7 with no value); dielectric constant κ 4% low and 23% (13 cases, and 1 with no value). Over amorphous materials of all sorts, they were 1% high and 2% for 50 bond lengths, and 1% high and 13% for 53 coordination numbers. The index did no better than predicting no change. No formation energy or thermal conductivity was compared.", "properties": {"Young's modulus": {"bar": "missed, with an error in a change of 31%, against a bar of 22% and 143% for predicting no change", "least_change_taken_as_resolved": "37%"}, "dielectric constant κ": {"bar": "missed, with an error in a change of 23%, against a bar of 15% and 40% for predicting no change", "least_change_taken_as_resolved": "27%"}, "mean bond length": {"bar": "missed, with an error in a change of 2.7% among films, against a bar of 2% and 22% for predicting no change", "least_change_taken_as_resolved": "4%"}, "mean coordination number": {"bar": "missed, with an error in a change of 13% (15% among films), against a bar of 10% and 69% for predicting no change", "least_change_taken_as_resolved": "17%"}}, "failed": {"refractive index": "an error in a change of 76%, against a bar of 3.5% and 18% for predicting no change"}}, "caution": "Some of these results are doubtful; see the notes after them.", "atoms_in_the_cell": {"C": 13, "H": 26, "Si": 79}, "density_g_per_cm3": 1.996, "youngs_modulus_gpa": 78.875, "mean_coordination": 3.935, "mean_bond_length_angstrom": 2.263, "formation_energy_ev_per_atom": 0.239, "pressure_gpa": -2.085, "bulk_modulus_gpa": 46.764, "shear_modulus_gpa": 32.355, "failures": [], "structure_from_the_learned_potential": {"cubic_cell_side_angstrom": 12.594, "positions_angstrom": {"C": [[0.567, 0.281, 2.335], [8.441, 4.609, 10.667], [7.208, 1.084, 9.119], [8.693, 5.287, 6.093], [12.33, 1.368, 11.935], [11.006, 2.109, 1.521], [1.316, 9.593, 5.022], [11.592, 5.303, 1.643], [10.975, 7.904, 12.225], [7.067, 12.268, 2.473], [12.498, 10.118, 5.32], [3.834, 1.794, 9.187], [7.727, 0.709, 10.555]], "H": [[2.782, 1.522, 6.503], [0.927, 1.294, 2.544], [9.743, 7.496, 7.446], [12.274, 5.493, 5.461], [9.53, 11.64, 5.958], [0.731, 1.56, 5.344], [8.671, 2.156, 0.391], [10.966, 1.025, 6.664], [8.818, 4.707, 7.012], [7.731, 1.604, 11.183], [12.585, 12.585, 3.219], [8.37, 9.644, 7.544], [10.904, 1.641, 4.201], [8.36, 3.968, 9.788], [0.269, 5.064, 9.758], [11.891, 3.264, 6.427], [10.135, 6.193, 3.766], [2.035, 10.274, 5.496], [12.309, 11.075, 4.824], [7.96, 1.495, 8.436], [0.433, 3.394, 2.909], [10.599, 2.68, 8.351], [11.728, 9.42, 4.98], [9.635, 5.237, 5.544], [10.966, 5.902, 8.456], [12.352, 10.272, 6.391]], "Si": [[8.083, 8.755, 4.942], [3.594, 5.172, 9.902], [12.2, 0.269, 10.453], [6.179, 1.978, 4.845], [8.975, 12.211, 2.662], [0.708, 7.925, 8.029], [2.809, 11.4, 12.584], [1.632, 9.672, 3.146], [8.676, 11.101, 4.859], [3.743, 4.237, 6.848], [2.146, 1.941, 5.075], [8.435, 8.774, 2.565], [7.659, 10.164, 8.754], [9.891, 4.352, 11.739], [9.6, 12.554, 11.038], [4.573, 0.384, 12.3], [11.193, 7.367, 8.616], [0.803, 1.522, 8.717], [5.756, 8.028, 4.83], [5.623, 8.539, 11.654], [12.278, 3.499, 1.615], [6.987, 4.411, 11.939], [7.51, 2.865, 1.073], [0.959, 2.768, 12.137], [4.995, 9.593, 3.303], [8.412, 7.089, 6.661], [7.095, 10.24, 12.183], [3.948, 9.581, 8.178], [9.841, 5.438, 2.507], [4.799, 2.294, 2.986], [1.676, 7.903, 5.861], [6.787, 6.844, 8.427], [0.902, 10.913, 11.031], [6.875, 6.688, 12.391], [11.295, 6.004, 12.493], [6.785, 12.376, 4.355], [9.977, 1.747, 3.035], [12.536, 8.664, 1.995], [0.393, 6.353, 2.427], [6.083, 1.027, 1.491], [2.035, 8.071, 11.292], [2.706, 6.059, 1.622], [2.45, 5.89, 11.803], [3.571, 9.192, 0.0], [11.927, 0.538, 0.997], [3.321, 8.378, 2.154], [10.569, 2.156, 12.26], [0.891, 5.959, 4.72], [5.855, 8.789, 9.311], [6.353, 12.046, 8.626], [3.97, 7.915, 6.53], [2.075, 11.796, 2.212], [3.508, 2.122, 11.148], [5.707, 2.307, 8.975], [6.821, 10.445, 1.961], [6.286, 12.086, 10.999], [7.761, 6.661, 1.957], [10.022, 8.052, 10.586], [5.182, 3.729, 10.732], [10.4, 9.087, 1.153], [5.781, 3.166, 6.722], [6.09, 5.942, 3.653], [2.643, 3.264, 8.752], [4.669, 11.517, 4.817], [4.45, 11.652, 7.228], [11.601, 2.163, 7.373], [2.909, 0.659, 8.048], [1.879, 9.399, 9.372], [4.102, 4.639, 3.028], [10.201, 11.501, 0.706], [2.589, 4.285, 4.84], [8.974, 10.196, 10.663], [0.415, 4.882, 11.229], [3.373, 0.537, 3.686], [8.165, 6.469, 10.402], [8.535, 3.546, 3.134], [7.308, 4.442, 5.064], [4.543, 6.132, 7.939], [0.093, 8.87, 12.242]]}}, "structure_relaxed_by_dft": {"cubic_cell_side_angstrom": 12.594, "positions_angstrom": {"C": [[0.525, 0.243, 2.357], [8.412, 4.641, 10.754], [7.184, 1.073, 9.141], [8.734, 5.274, 6.05], [12.362, 1.389, 11.913], [11.023, 2.102, 1.498], [1.316, 9.575, 5.047], [11.658, 5.313, 1.597], [10.997, 7.924, 12.204], [7.096, 12.269, 2.469], [12.477, 10.086, 5.314], [3.826, 1.736, 9.231], [7.665, 0.707, 10.602]], "H": [[2.84, 1.577, 6.44], [0.842, 1.255, 2.639], [9.73, 7.531, 7.445], [12.25, 5.463, 5.41], [9.561, 11.596, 5.992], [0.707, 1.588, 5.378], [8.668, 2.068, 0.299], [10.931, 1.087, 6.691], [8.896, 4.687, 6.966], [7.6, 1.604, 11.235], [12.492, 12.487, 3.188], [8.322, 9.637, 7.51], [10.899, 1.744, 4.217], [8.448, 3.958, 9.898], [0.29, 4.985, 9.741], [11.807, 3.341, 6.43], [10.128, 6.114, 3.667], [2.029, 10.257, 5.54], [12.304, 11.068, 4.857], [7.956, 1.463, 8.461], [0.418, 3.382, 2.943], [10.588, 2.728, 8.416], [11.725, 9.399, 4.907], [9.666, 5.249, 5.472], [10.936, 5.891, 8.41], [12.284, 10.18, 6.389]], "Si": [[8.097, 8.757, 4.958], [3.594, 5.172, 9.892], [12.255, 0.3, 10.414], [6.364, 2.072, 4.822], [9.024, 12.208, 2.68], [0.705, 7.899, 8.034], [2.806, 11.408, 0.035], [1.655, 9.674, 3.174], [8.697, 11.108, 4.877], [3.753, 4.217, 6.849], [2.121, 1.958, 5.084], [8.437, 8.772, 2.576], [7.624, 10.138, 8.735], [9.744, 4.38, 12.015], [9.517, 0.02, 11.097], [4.564, 0.362, 12.319], [11.198, 7.351, 8.603], [0.801, 1.572, 8.689], [5.769, 8.026, 4.854], [5.577, 8.543, 11.649], [12.323, 3.495, 1.609], [6.914, 4.428, 11.95], [7.543, 2.849, 0.992], [0.995, 2.79, 12.137], [5.017, 9.594, 3.306], [8.413, 7.065, 6.649], [7.098, 10.207, 12.17], [3.921, 9.561, 8.165], [9.836, 5.41, 2.366], [4.846, 2.28, 3.009], [1.674, 7.876, 5.874], [6.792, 6.824, 8.444], [0.945, 10.964, 11.038], [6.829, 6.712, 12.396], [11.346, 6.009, 12.439], [6.817, 12.407, 4.359], [9.997, 1.771, 3.022], [12.571, 8.689, 1.972], [0.445, 6.366, 2.397], [6.11, 1.031, 1.474], [2.045, 8.087, 11.272], [2.747, 6.05, 1.62], [2.481, 5.908, 11.802], [3.547, 9.203, 0.023], [11.94, 0.538, 0.974], [3.34, 8.376, 2.173], [10.535, 2.127, 12.226], [0.88, 5.956, 4.709], [5.824, 8.776, 9.304], [6.337, 12.025, 8.632], [3.975, 7.89, 6.518], [2.069, 11.804, 2.249], [3.5, 2.122, 11.177], [5.686, 2.284, 8.98], [6.834, 10.447, 1.952], [6.24, 12.054, 11.009], [7.739, 6.665, 1.955], [10.018, 8.06, 10.57], [5.163, 3.723, 10.714], [10.405, 9.09, 1.155], [5.826, 3.201, 6.741], [6.097, 5.945, 3.667], [2.657, 3.24, 8.735], [4.695, 11.539, 4.814], [4.449, 11.638, 7.216], [11.564, 2.235, 7.393], [2.884, 0.624, 8.093], [1.872, 9.419, 9.366], [4.129, 4.627, 3.031], [10.178, 11.53, 0.699], [2.592, 4.304, 4.841], [8.981, 10.22, 10.629], [0.456, 4.887, 11.217], [3.378, 0.561, 3.693], [8.16, 6.497, 10.439], [8.519, 3.556, 3.026], [7.325, 4.431, 5.047], [4.564, 6.117, 7.947], [0.12, 8.906, 12.232]]}}, "notes_on_the_results": {"known_limit": "A later test found that the cells of amorphous Si₆₇H₂₂C₁₁ at 1.996 g/cm³ (a packing of 88) have partly unmixed. On average, Si is 89% of the atoms in a cell's richer half and 50% in the other, where a random mix would give about 74% and 60%. The means over the cells may therefore depend on their size, and needn't be a uniform film's. "}, "run_times": ["melt and quenches on learned NEPs in LAMMPS, and an anneal on PET-MAD-S 1.6, 6 runs (118 to 119 atoms): 5,510 to 9,874 s each on 4 vCPUs (AMD EPYC).", "r²SCAN+rVV10 relaxation in VASP, 6 runs (118 to 119 atoms): 647 to 1,378 s each on 16 vCPUs (AMD EPYC).", "r²SCAN response to a field in VASP, 3 runs (118 atoms): 2,019 to 3,272 s each on 16 vCPUs (AMD EPYC, Intel Xeon).", "r²SCAN+rVV10 force constants in VASP, 3 runs (118 atoms): 823 to 1,128 s each on 16 vCPUs (AMD EPYC, Intel Xeon).", "r²SCAN+rVV10 elastic constants in VASP, 6 runs (118 to 119 atoms): 761 to 1,648 s each on 16 vCPUs (AMD EPYC, Intel Xeon).", "HSE06 levels in VASP, 4 runs (118 atoms): 132 to 216 s each on 16 vCPUs (AMD EPYC).", "r²SCAN optical spectrum in VASP, 4 runs (118 atoms): 578 to 949 s each on 16 vCPUs (AMD EPYC).", "r²SCAN response to a field in VASP, with no result: 97 s on 16 vCPUs (AMD EPYC)."]}